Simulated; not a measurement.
{"formula": "InAsO4·H2O", "space_group": "P-1", "property": "infrared spectrum", "method": {"name": "r²SCAN, from the harmonic vibrations at Γ and the Born charges", "program": "dft", "known_error": "In our tests of r²SCAN on 200 measured infrared and Raman lines of 41 crystals, half of the frequencies were within 1.6% and nine in ten within 7%, soft ones worst, but no intensity was compared with a measurement."}, "notes": ["By symmetry, the optical modes are 27Ag, seen in Raman spectra alone; and 24Au, seen in infrared spectra alone.", "Only a few kinds of bond are examined in naming a mode's motion, so it may also stretch others.", "The lines are at their harmonic, transverse frequencies. Stability away from Γ wasn't calculated. Intensities are areas, averaged over directions and for a mole of the formula as it's written. A relative one has the largest as 100, and is null where symmetry forbids the line. Only the main shares of the kinetic energy are given.", "Harmonic stretches of bonds to H lie several per cent above the real ones.", "The remaining notes are on the crystal's structure and ground state.", "The gap in r²SCAN is typically 20 to 30% too narrow, by our tests."], "values": {"infrared_active_lines": 24, "strongest_line_cm-1": 3385, "its_intensity_km_per_mol": 2088, "total_intensity_km_per_mol": 7446, "highest_polar_longitudinal_frequency_cm-1": 3435, "lines": [{"frequency_cm-1": 69, "symmetry": "Ag", "relative_intensity": null, "raman_active": true, "kinetic_energy": "In 63%, As 19%, O 17%"}, {"frequency_cm-1": 74, "symmetry": "Ag", "relative_intensity": null, "raman_active": true, "kinetic_energy": "In 59%, O 22%, As 18%"}, {"frequency_cm-1": 115, "symmetry": "Au", "relative_intensity": 2, "raman_active": false, "kinetic_energy": "O 75%, In 19%"}, {"frequency_cm-1": 117, "symmetry": "Ag", "relative_intensity": null, "raman_active": true, "kinetic_energy": "In 45%, O 32%, As 22%"}, {"frequency_cm-1": 130, "symmetry": "Au", "relative_intensity": 2, "raman_active": false, "kinetic_energy": "O 79%", "motion": "shifts H₂O groups"}, {"frequency_cm-1": 132, "symmetry": "Ag", "relative_intensity": null, "raman_active": true, "kinetic_energy": "O 72%, As 23%"}, {"frequency_cm-1": 142, "symmetry": "Ag", "relative_intensity": null, "raman_active": true, "kinetic_energy": "O 74%"}, {"frequency_cm-1": 156, "symmetry": "Au", "relative_intensity": 4, "raman_active": false, "kinetic_energy": "O 69%, In 23%"}, {"frequency_cm-1": 174, "symmetry": "Ag", "relative_intensity": null, "raman_active": true, "kinetic_energy": "O 46%, As 38%, In 16%", "motion": "shifts AsO₄ groups"}, {"frequency_cm-1": 193, "symmetry": "Ag", "relative_intensity": null, "raman_active": true, "kinetic_energy": "O 79%", "motion": "turns AsO₄ groups"}, {"frequency_cm-1": 194, "symmetry": "Au", "relative_intensity": 4, "raman_active": false, "kinetic_energy": "O 73%, In 21%"}, {"frequency_cm-1": 205, "symmetry": "Au", "relative_intensity": 6, "raman_active": false, "kinetic_energy": "In 39%, O 34%, As 27%"}, {"frequency_cm-1": 213, "symmetry": "Ag", "relative_intensity": null, "raman_active": true, "kinetic_energy": "O 54%, In 31%"}, {"frequency_cm-1": 222, "symmetry": "Au", "relative_intensity": 2, "raman_active": false, "kinetic_energy": "O 70%"}, {"frequency_cm-1": 233, "symmetry": "Ag", "relative_intensity": null, "raman_active": true, "kinetic_energy": "O 69%, As 21%"}, {"frequency_cm-1": 257, "symmetry": "Au", "relative_intensity": 0, "raman_active": false, "kinetic_energy": "O 72%, As 19%"}, {"frequency_cm-1": 297, "symmetry": "Ag", "relative_intensity": null, "raman_active": true, "kinetic_energy": "O 80%"}, {"frequency_cm-1": 305, "symmetry": "Au", "relative_intensity": 1, "raman_active": false, "kinetic_energy": "O 52%, As 27%, In 20%"}, {"frequency_cm-1": 317, "symmetry": "Au", "relative_intensity": 5, "raman_active": false, "kinetic_energy": "O 82%", "motion": "bends AsO₄ groups"}, {"frequency_cm-1": 322, "symmetry": "Ag", "relative_intensity": null, "raman_active": true, "kinetic_energy": "O 50%, As 27%, In 23%"}, {"frequency_cm-1": 335, "symmetry": "Ag", "relative_intensity": null, "raman_active": true, "kinetic_energy": "O 92%", "motion": "bends AsO₄ groups"}, {"frequency_cm-1": 357, "symmetry": "Au", "relative_intensity": 13, "raman_active": false, "kinetic_energy": "O 85%", "motion": "bends AsO₄ groups"}, {"frequency_cm-1": 392, "symmetry": "Ag", "relative_intensity": null, "raman_active": true, "kinetic_energy": "O 87%", "motion": "bends AsO₄ groups"}, {"frequency_cm-1": 403, "symmetry": "Au", "relative_intensity": 4, "raman_active": false, "kinetic_energy": "O 84%", "motion": "shifts H₂O groups"}, {"frequency_cm-1": 414, "symmetry": "Ag", "relative_intensity": null, "raman_active": true, "kinetic_energy": "O 89%", "motion": "bends AsO₄ groups"}, {"frequency_cm-1": 420, "symmetry": "Au", "relative_intensity": 13, "raman_active": false, "kinetic_energy": "O 80%", "motion": "bends AsO₄ groups"}, {"frequency_cm-1": 428, "symmetry": "Ag", "relative_intensity": null, "raman_active": true, "kinetic_energy": "O 88%", "motion": "stretches In–O"}, {"frequency_cm-1": 443, "symmetry": "Ag", "relative_intensity": null, "raman_active": true, "kinetic_energy": "O 77%", "motion": "stretches In–O"}, {"frequency_cm-1": 457, "symmetry": "Au", "relative_intensity": 5, "raman_active": false, "kinetic_energy": "O 85%", "motion": "bends AsO₄ groups"}, {"frequency_cm-1": 480, "symmetry": "Au", "relative_intensity": 16, "raman_active": false, "kinetic_energy": "O 83%", "motion": "bends AsO₄ groups"}, {"frequency_cm-1": 487, "symmetry": "Ag", "relative_intensity": null, "raman_active": true, "kinetic_energy": "O 80%", "motion": "bends AsO₄ groups"}, {"frequency_cm-1": 559, "symmetry": "Au", "relative_intensity": 6, "raman_active": false, "kinetic_energy": "H 87%", "motion": "turns H₂O groups"}, {"frequency_cm-1": 581, "symmetry": "Ag", "relative_intensity": null, "raman_active": true, "kinetic_energy": "H 84%", "motion": "turns H₂O groups"}, {"frequency_cm-1": 622, "symmetry": "Au", "relative_intensity": 15, "raman_active": false, "kinetic_energy": "H 92%", "motion": "turns H₂O groups"}, {"frequency_cm-1": 703, "symmetry": "Ag", "relative_intensity": null, "raman_active": true, "kinetic_energy": "H 89%", "motion": "turns H₂O groups"}, {"frequency_cm-1": 728, "symmetry": "Au", "relative_intensity": 38, "raman_active": false, "kinetic_energy": "O 83%, As 15%", "motion": "stretches As–O antisymmetrically"}, {"frequency_cm-1": 778, "symmetry": "Ag", "relative_intensity": null, "raman_active": true, "kinetic_energy": "O 83%, As 16%", "motion": "stretches As–O antisymmetrically"}, {"frequency_cm-1": 808, "symmetry": "Au", "relative_intensity": 31, "raman_active": false, "kinetic_energy": "O 82%, As 17%", "motion": "stretches As–O antisymmetrically"}, {"frequency_cm-1": 809, "symmetry": "Ag", "relative_intensity": null, "raman_active": true, "kinetic_energy": "O 79%, As 16%", "motion": "stretches As–O antisymmetrically"}, {"frequency_cm-1": 839, "symmetry": "Ag", "relative_intensity": null, "raman_active": true, "kinetic_energy": "O 86%", "motion": "stretches As–O"}, {"frequency_cm-1": 842, "symmetry": "Au", "relative_intensity": 7, "raman_active": false, "kinetic_energy": "O 93%", "motion": "stretches As–O"}, {"frequency_cm-1": 864, "symmetry": "Ag", "relative_intensity": null, "raman_active": true, "kinetic_energy": "H 72%, O 24%", "motion": "turns H₂O groups"}, {"frequency_cm-1": 872, "symmetry": "Au", "relative_intensity": 3, "raman_active": false, "kinetic_energy": "H 90%", "motion": "turns H₂O groups"}, {"frequency_cm-1": 904, "symmetry": "Ag", "relative_intensity": null, "raman_active": true, "kinetic_energy": "O 76%, H 15%", "motion": "stretches As–O"}, {"frequency_cm-1": 915, "symmetry": "Au", "relative_intensity": 20, "raman_active": false, "kinetic_energy": "O 86%", "motion": "stretches As–O antisymmetrically"}, {"frequency_cm-1": 1628, "symmetry": "Ag", "relative_intensity": null, "raman_active": true, "kinetic_energy": "H 93%", "motion": "bends H₂O groups"}, {"frequency_cm-1": 1632, "symmetry": "Au", "relative_intensity": 13, "raman_active": false, "kinetic_energy": "H 93%", "motion": "bends H₂O groups"}, {"frequency_cm-1": 3356, "symmetry": "Ag", "relative_intensity": null, "raman_active": true, "kinetic_energy": "H 96%", "motion": "stretches O–H symmetrically"}, {"frequency_cm-1": 3356, "symmetry": "Au", "relative_intensity": 46, "raman_active": false, "kinetic_energy": "H 96%", "motion": "stretches O–H symmetrically"}, {"frequency_cm-1": 3385, "symmetry": "Ag", "relative_intensity": null, "raman_active": true, "kinetic_energy": "H 92%", "motion": "stretches O–H antisymmetrically"}, {"frequency_cm-1": 3385, "symmetry": "Au", "relative_intensity": 100, "raman_active": false, "kinetic_energy": "H 92%", "motion": "stretches O–H antisymmetrically"}]}, "structure": {"cell": {"a": 5.522, "b": 5.707, "c": 6.715, "alpha": 98.67, "beta": 94.57, "gamma": 107.32}, "sites": [["In", "2i", 0.1328, 0.2271, 0.219], ["H", "2i", 0.3927, 0.8622, 0.2608], ["H", "2i", 0.428, 0.8834, 0.7905], ["As", "2i", 0.2367, 0.3795, 0.7432], ["O", "2i", 0.0557, 0.262, 0.5194], ["O", "2i", 0.1453, 0.1522, 0.889], ["O", "2i", 0.1831, 0.6417, 0.8548], ["O", "2i", 0.4177, 0.0416, 0.2703], ["O", "2i", 0.4459, 0.5661, 0.2607]], "relaxed_in": "r²SCAN", "starting_structure": "a measured one from the Crystallography Open Database"}, "ground_state": {"method": "r²SCAN", "program": "dft", "energy_above_hull_meV_per_atom": 0, "magnetic_order": "none"}, "notes_on_the_results": {"notes": ["The Born charges, as means over directions and each element's atoms, are 3.53 for In, 0.66 for H, 3.50 for As and −1.67 for O. A line's dipole needn't follow from the mean Born charges, since their principal values run from 0.32 to 1.31 for H and from −2.92 to −0.78 for O."]}, "run_times": {"this_property": ["r²SCAN DFPT Γ-point phonons, permittivity and Born charges with their ground state (18 atoms, 48 k-points, further k-points of its own for the field's response): 37 s on 16 vCPUs (AMD EPYC)."]}}